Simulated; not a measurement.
{"formula": "BiOCl", "space_group": "P4/nmm", "property": "the optical frequencies, with the atoms that move in each", "method": {"name": "lattice dynamics at Γ, starting from the crystal as relaxed in LDA", "program": "our DFT code", "run_in": "LDA", "as_run": ["Our DFT code calculated the vibrations at Γ by perturbation theory in LDA, for the relaxed crystal."], "in_general": "The harmonic frequencies at the zone centre of the primitive cell are calculated in the ground state's own method and magnetic order, for a metal or an insulator. They leave out the longitudinal shift, anharmonicity and the rest of the zone, so they can't show that a crystal is stable. Against 15 or more crystals' measurements, r²SCAN's and HSE06's highest frequency was typically 2 or 3% off, more if soft. Our DFT code gives the force constants, or VASP the forces on displaced atoms, from which our own scripts take them. The scripts impose the crystal's symmetry and the acoustic sum rule, and find the modes."}, "notes": ["Our DFT code calculated the vibrations at Γ by perturbation theory in LDA, for the relaxed crystal."], "structure": {"origin_choice": 2, "cell": {"a": 3.851, "c": 7.169}, "sites": [["Bi", "2c", 0.25, 0.25, 0.1747], ["O", "2a", 0.75, 0.25, 0], ["Cl", "2c", 0.25, 0.25, 0.6448]], "relaxed_in": "LDA", "starting_structure": "a measured one from the Crystallography Open Database"}, "values": {"lowest_optical_vibration_at_Γ_in_cm⁻¹": 76, "highest_vibration_at_Γ_without_the_longitudinal_shift_in_cm⁻¹": 477}, "notes_on_the_results": {"notes": ["Optical vibrations at Γ in cm⁻¹, each with the element that has the largest share of its kinetic energy: 76 (×2, 100% Bi), 101 (×2, 81% Cl), 133 (84% Cl), 150 (78% Bi), 156 (×2, 100% Cl), 198 (78% Cl), 302 (×2, 92% O), 403 (100% O), 452 (×2, 100% O), 477 (93% O). In a polar crystal these are the transverse frequencies.", "Each element's frequency in cm⁻¹, if one of its atoms moved in every primitive cell, all in step, with the other atoms held, as a root mean square over sites and directions: Bi 99, O 398 and Cl 149. That leaves out the forces between an atom and its own copies, the nearest 3.9 Å away, so an atom that moved alone could be far faster. The root mean square of all the frequencies at Γ, with the three acoustic ones as zero, is 252 cm⁻¹."]}, "run_times": {"this_calculation": ["Our DFT code, LDA DFPT Γ-point phonons with their ground state (6 atoms, 128 k-points): 20 s on 4 vCPUs (AMD EPYC)."]}}